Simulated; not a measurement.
{"formula": "BaLaCuSe3", "space_group": "Cmcm", "property": "orbital make-up of the electronic states", "method": {"name": "r²SCAN+rVV10, with Löwdin's projections of the states", "program": "our DFT code", "known_error": "In our tests on 61 crystals, our DFT code and VASP agreed within 0.05 eV on a centre and 1 point on a share nine times in ten, but another choice of orbitals often changes a share by 10 to 60% of itself, and typically moves a centre by 0.1 eV, or by 0.3 for an early metal's d and 0.7 for a metal's p."}, "notes": ["Our DFT code projects the states on free atoms' orbitals, made orthogonal by Löwdin's method, and our own script averages over energy, so counts and shares are approximate.", "A shell's centre is the mean energy of the middle 80% of its filled states, over all its element's atoms, and its marks are the means around their 10% and 90% points. Its count includes its share of the bonds, so a formally empty shell has one too.", "Energies are from the valence-band top, and states are counted down to −12 eV, or −17 for Ba 5p, La 5d and Se 4p. A shell may have gaps between its marks, so its centre is a mean and needn't be a level. Weight in a distant band can pull a mark far out, and the centre too.", "The shares of the highest filled and the lowest empty state are means over any states that are degenerate with them. Those within 0.3 eV can differ, since a flatter band nearby can outweigh that state.", "The rest of the states lies in shells that aren't named, such as most elements' outer s, or in no orbital, as between the atoms. Most metals' empty p shells aren't projected on, so their neighbours' counts and shares take in part of that weight.", "The empty d shell of Ba is projected on for the shares, and not for the counts.", "The d shells of Ba and La are wide enough to take in part of the neighbours' states, so their weight in the filled states can be too high.", "The f shell of La is empty in the free atom, so its count is mixed in from other states, and its weight in the filled states depends much on the projection.", "These states are calculated without spin–orbit coupling, which would split Ba 5p and Se 4p.", "The remaining notes are on the crystal's structure and ground state.", "r²SCAN+rVV10 puts Cu's and Ag's filled d levels too high, so such a compound's gap is typically 0.6 to 1.1 eV too narrow, and can close."], "structure": {"cell": {"a": 4.277, "b": 13.887, "c": 11.127}, "sites": [["Ba", "4c", 0, 0.2545, 0.25], ["La", "4a", 0, 0, 0], ["Cu", "4c", 0, 0.5333, 0.25], ["Se", "4c", 0, 0.9312, 0.25], ["Se", "8f", 0, 0.3606, 0.5731]], "relaxed_in": "r²SCAN+rVV10", "starting_structure": "a calculated one from the Open Quantum Materials Database"}, "values": {"filled_shells": {"Ba 5p": {"electrons_per_atom": 6.0, "centre_eV": -12.87, "lower_mark_eV": -13.5, "upper_mark_eV": -11.8}, "La 5d": {"electrons_per_atom": 1.9, "centre_eV": null, "lower_mark_eV": null, "upper_mark_eV": -0.9}, "La 4f": {"electrons_per_atom": 0.2, "centre_eV": -1.34, "lower_mark_eV": -3.5, "upper_mark_eV": -0.3}, "Cu 3d": {"electrons_per_atom": 9.8, "centre_eV": -1.57, "lower_mark_eV": -2.9, "upper_mark_eV": -0.5}, "Se 4p": {"electrons_per_atom": 5.0, "centre_eV": -2.3, "lower_mark_eV": -3.8, "upper_mark_eV": -0.6}}, "shares_within_0.3_eV_of_the_valence_band_top_percent": {"Se 4p": 50, "Cu 3d": 40, "La 4f": 3, "La 5d": 2, "Ba 5d": 2, "the rest": 2}, "shares_within_0.3_eV_of_the_conduction_band_bottom_percent": {"La 5d": 49, "Ba 5d": 34, "Se 4p": 6, "Cu 3d": 4, "La 4f": 2, "the rest": 5}, "shares_of_the_highest_filled_state_percent": {"Se 4p": 57, "Cu 3d": 37, "La 4f": 5, "the rest": 1}, "shares_of_the_lowest_empty_state_percent": {"La 5d": 49, "Ba 5d": 35, "Cu 3d": 6, "Se 4p": 5, "the rest": 5}}, "ground_state": {"method": "r²SCAN+rVV10", "program": "our DFT code", "energy_above_hull_meV_per_atom": 0, "magnetic_order": "none"}, "notes_on_the_results": {"notes": ["Part of La 5d lies far down, among the s bands, which pull its lower mark down to −11.4 eV, and can pull its centre too, which comes out at −3.30 eV, so neither is given as a value.", "The highest energy at which Ba 5p holds most of the states is −12.62 eV, with no empty range between that and the next filled states."]}, "run_times": {"this_property": ["Our DFT code, r²SCAN+rVV10 single point with density of states, 2 runs (12 atoms, 108 k-points, 980-point k-mesh for the density of states): 44 to 72 s each on 16 vCPUs (AMD EPYC).", "Of these, the runs added for the analysis of the shells (methods run: r²SCAN+rVV10) used 12 vCPU-minutes.", "Of these, the runs added for the analysis of the band edges (methods run: r²SCAN+rVV10) used 19 vCPU-minutes.", "A calculation may also rest on runs that weren't added for it."]}}